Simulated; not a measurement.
{"formula": "KSnBr3", "space_group": "Cmcm", "property": "Bader charges", "method": {"name": "r²SCAN+rVV10, with Bader's analysis of the density", "program": "our DFT code", "known_error": "In our tests on over 100 crystals, our DFT code's and VASP's mean charges of an element differed by 0.01 e in the median, and by about 0.3 e at most, in perchlorates, where our DFT code's match a calculation with all the electrons."}, "notes": ["A Bader charge is not an oxidation state: in a salt it's usually smaller, and in an alloy it also counts how the atoms share the space.", "Our own script averages the atoms' charges, and gives any maximum of the density on a bond between two like atoms of a non-metal or metalloid to those atoms.", "The values leave out spin–orbit coupling.", "The remaining notes are on the crystal's structure and ground state.", "The gap of a halide in r²SCAN+rVV10 is typically 25 to 35% too narrow, by our tests.", "With spin–orbit coupling a gap in r²SCAN+rVV10 is usually too narrow, so it needn't be nearer the real one than the gap without."], "caution": "The crystal's structure or ground state is in some doubt; see the notes after the results.", "structure": {"cell": {"a": 4.316, "b": 13.951, "c": 10.934}, "sites": [["K", "4c", 0, 0.2495, 0.25], ["Sn", "4a", 0, 0, 0], ["Br", "4c", 0, 0.9239, 0.25], ["Br", "8f", 0, 0.358, 0.5571]], "relaxed_in": "r²SCAN+rVV10", "starting_structure": "a calculated one from the Open Quantum Materials Database"}, "values": {"mean_charges_e": {"K": 0.85, "Sn": 1.2, "Br": -0.68}, "mean_basin_volumes_Å3": {"K": 21.7, "Sn": 23.4, "Br": 39.8}}, "ground_state": {"method": "r²SCAN+rVV10", "program": "our DFT code", "energy_above_hull_meV_per_atom": 15, "magnetic_order": "none"}, "notes_on_the_results": {"notes": ["The remaining notes are on the crystal's structure and ground state.", "Another structure of this formula, one from the Materials Project in space group Pnma, lies 11 meV per atom below the crystal."]}, "run_times": {"this_property": ["Our DFT code, r²SCAN+rVV10 single point with Bader charges (10 atoms, 144 k-points): 16 s on 4 vCPUs (AMD EPYC)."]}}